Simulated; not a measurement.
{"material": "amorphous SiO₂/largely crystalline HfO₂ with an oxide layer of 75% W and 25% Ge", "family": "dipole layers between amorphous silica and largely crystalline hafnia", "design": {"dopant": "W", "codopant": "Ge", "share": 25}, "added_cations_1e14_per_cm2": {"Ge": 1.81, "W": 5.44}, "method": "Learned potentials made this structure. NEP89 quenched the two films, and PET-MAD relaxed them, and then, with every mass set to 25 u, melted the middle of the stack at 5000 K, held it at 3200 K for 4.5 ps, cooled it to 1400 K in 9 ps and then to 100 K, and relaxed it. r²SCAN at 500 eV (PAW, Γ point, dipole correction) then relaxed it for up to 12 steps, towards 0.12 eV/Å. Atoms tagged 0 stayed where the potentials put them, and those tagged 2 moved as one body. The undoped stacks' and crystalline oxides' values were calculated beforehand in the DFT code, with the same PAW files. A threshold shift is the vacuum step of a blank, which is the same stack with a layer of HfO₂, less this stack's.", "check_against_measurements": "This method missed its check: for six elements, differences between mean shifts were 0.32 V off, where 0.25 was allowed and predicting no change gives 0.44. That supports a large change's direction, and not its size. The other quantities are unchecked. No measured shift was compared for Ge. No measured shift was compared for W.", "limits": "There is no silicon channel, gate metal or fixed charge, and the layer was put at the interface by hand. The potentials have no explicit long-range electrostatics. PET-MAD's energies favour large dipoles more than r²SCAN's do, so it probably exaggerates differences between layers. The slab's free faces can set its gap. The melt's height is fixed by an assumed volume for each oxide, which the added thickness mostly repeats.", "note": "This is one small glass. Its step scatters from glass to glass by 0.6 to 1.2 V, depending on the layer, so only the mean of many is a prediction. A state's shares are as the DFT code divides it among the atoms, and another division would give other shares.", "zero_of_the_shifts": "The blank only adds HfO₂ to HfO₂, which should shift nothing, yet its vacuum step lies 0.26 ± 0.05 V from that of the stack with no layer, for an unknown cause. So the zero of these shifts is unsure by about that much, and those from the blank were mostly more negative than the measured ones.", "threshold_shift_of_all_cells_V": {"mean": -0.291, "standard_error": 0.09, "cells": 120, "mean_from_the_stack_with_no_layer": -0.028}, "r2SCAN": {"vacuum_step_hafnia_less_silica_eV": -3.221, "slab_gap_eV": 1.953, "highest_filled_state_shares": {"O": 0.96, "Si": 0.03, "Hf": 0.0, "W": 0.0, "Ge": 0.0}, "lowest_empty_state_shares": {"O": 0.37, "Si": 0.0, "Hf": 0.05, "W": 0.58, "Ge": 0.0}, "threshold_shift_V": 1.992, "largest_force_left_eV_per_angstrom": 0.08, "dopants": {"Ge": {"effective_coordination_number": 4.07, "oxygen_bond_angstrom": 1.795, "share_of_its_oxygens_on_Si": 0.57, "share_of_its_oxygens_on_Hf": 0.14}, "W": {"effective_coordination_number": 4.23, "oxygen_bond_angstrom": 1.806, "share_of_its_oxygens_on_Si": 0.0, "share_of_its_oxygens_on_Hf": 0.67}}, "Si_O_Si_bridges": 46, "oxygens_on_one_Si": 5, "O_O_bonds": 0}, "structure_from_the_learned_potentials": {"cell_angstrom": [10.5, 10.5, 30.0], "elements": "O Si O O Si Si O O O O O Si O Si O Si O O Si O O O O Si Si O Si O Si O Si O O O Si Si O O Si O O O Si O Si O Si Si Si O O O Si Si O O O Si O O O O O O O Si O O O O O O O O O Hf Hf O O O O O O O O Hf O O O O O O O Hf O O O O O O Hf Hf O O O O Hf O Hf Hf O O O Hf Hf O O O O Hf O O O Hf O Hf O O O Hf Hf Hf O Hf O Hf O Hf Hf Hf Hf O O Hf O W O O O O O O O W O O O O W W W O W Ge O O O O Ge O O O O O", "tags": "100000110010011000101101101111001010101110010001001100001110001000001010212211122222122112221212211112211111122111121221112122222222221111221111111111111111111111111111111111", "positions_angstrom": [[8.401, 9.443, 9.473], [5.124, 1.172, 6.062], [5.323, 3.706, 8.4], [8.865, 1.651, 5.765], [7.66, 2.62, 6.284], [10.136, 1.412, 6.735], [7.851, 1.321, 12.13], [3.729, 0.167, 10.437], [8.237, 4.099, 6.031], [4.528, 6.225, 8.406], [9.309, 9.141, 15.225], [8.641, 9.618, 7.892], [7.549, 8.554, 5.04], [3.918, 9.948, 11.945], [3.381, 3.044, 12.081], [0.167, 6.698, 8.426], [8.772, 8.165, 7.19], [3.753, 8.69, 8.867], [2.818, 9.957, 9.288], [9.89, 0.076, 7.613], [9.939, 4.206, 10.01], [5.228, 0.602, 12.38], [0.75, 8.021, 7.63], [9.831, 7.19, 11.413], [0.98, 9.743, 11.686], [2.434, 0.303, 7.925], [7.406, 8.576, 10.428], [8.266, 7.445, 11.163], [2.449, 3.583, 10.879], [3.328, 4.381, 9.795], [5.025, 7.752, 8.45], [9.002, 6.321, 5.221], [6.175, 1.742, 10.096], [10.246, 2.674, 7.763], [9.387, 1.58, 11.697], [6.013, 2.256, 8.596], [10.409, 0.4, 12.106], [3.163, 4.462, 7.002], [10.446, 2.783, 9.38], [1.432, 4.583, 11.654], [6.915, 9.526, 11.63], [3.552, 1.296, 5.681], [1.809, 5.321, 6.7], [2.36, 10.01, 12.506], [9.44, 5.14, 6.25], [1.423, 5.681, 8.253], [2.34, 0.419, 6.316], [10.334, 4.399, 11.601], [8.935, 7.883, 5.581], [7.305, 10.165, 7.167], [1.406, 9.65, 10.095], [9.84, 3.031, 12.339], [4.047, 4.688, 8.394], [1.264, 8.144, 6.08], [5.156, 1.198, 7.7], [0.493, 4.634, 5.98], [6.24, 7.941, 9.515], [6.316, 1.699, 11.703], [9.488, 1.676, 10.073], [9.471, 5.82, 7.727], [0.996, 1.225, 5.91], [10.416, 8.448, 5.177], [9.787, 5.78, 12.224], [2.024, 6.709, 5.834], [6.22, 2.295, 5.572], [6.49, 9.203, 6.119], [7.465, 2.416, 7.888], [5.609, 8.139, 6.974], [10.469, 7.043, 9.944], [2.268, 9.375, 5.793], [1.48, 2.576, 9.969], [5.518, 10.246, 5.384], [4.32, 5.023, 24.91], [10.479, 6.877, 19.467], [6.804, 10.272, 23.142], [8.279, 3.272, 24.529], [9.166, 6.774, 20.897], [2.829, 8.58, 21.121], [5.38, 8.447, 21.128], [1.554, 3.269, 23.144], [4.322, 8.521, 24.907], [6.801, 3.273, 23.147], [9.526, 3.28, 22.942], [4.322, 1.522, 24.907], [2.601, 10.111, 19.153], [5.689, 5.023, 23.437], [4.279, 10.274, 22.95], [6.905, 10.372, 14.669], [7.64, 6.753, 19.457], [1.554, 6.769, 23.146], [1.88, 1.517, 24.957], [9.574, 1.524, 24.896], [5.398, 1.502, 21.263], [0.44, 5.019, 23.429], [0.328, 8.306, 17.399], [7.134, 8.523, 24.958], [1.879, 5.016, 24.959], [0.184, 1.466, 21.273], [8.684, 6.411, 15.887], [5.242, 6.524, 19.262], [1.357, 1.279, 19.082], [0.444, 8.518, 23.426], [4.275, 6.774, 22.951], [5.417, 5.144, 21.301], [8.124, 1.644, 21.084], [2.948, 1.722, 20.459], [6.729, 1.503, 19.526], [0.679, 3.21, 19.52], [6.802, 8.712, 19.493], [0.444, 1.518, 23.426], [7.134, 1.521, 24.957], [2.542, 2.009, 17.432], [5.987, 6.863, 16.32], [9.281, 10.348, 20.879], [4.118, 3.255, 20.908], [1.88, 8.52, 24.957], [7.913, 10.382, 19.355], [6.803, 6.772, 23.147], [1.556, 10.269, 23.141], [1.229, 5.254, 19.411], [10.375, 1.654, 17.547], [2.898, 4.852, 20.7], [9.572, 5.024, 24.903], [9.518, 3.163, 20.819], [9.574, 8.52, 24.898], [8.28, 6.77, 24.53], [4.274, 3.277, 22.952], [9.527, 6.773, 22.942], [7.132, 5.022, 24.96], [3.025, 3.268, 24.536], [8.28, 10.27, 24.527], [5.691, 1.521, 23.435], [9.53, 10.272, 22.942], [3.026, 10.268, 24.533], [0.127, 8.542, 21.324], [4.627, 3.843, 13.439], [4.535, 10.442, 16.322], [3.892, 6.842, 20.816], [3.026, 6.768, 24.536], [5.692, 8.522, 23.435], [3.984, 10.279, 20.707], [6.779, 4.839, 17.821], [0.054, 5.043, 21.259], [1.307, 8.546, 19.602], [5.431, 10.303, 19.312], [2.259, 3.508, 16.487], [4.204, 8.308, 11.44], [7.979, 4.819, 20.77], [6.074, 3.156, 12.321], [6.42, 7.625, 13.43], [2.502, 6.903, 19.3], [7.857, 8.582, 17.596], [6.262, 4.714, 14.74], [9.261, 8.116, 16.578], [0.213, 8.349, 12.119], [8.347, 3.563, 16.2], [5.656, 3.426, 19.522], [3.27, 3.855, 15.082], [9.538, 3.263, 17.452], [6.493, 5.216, 19.638], [7.026, 5.538, 16.086], [2.415, 4.784, 17.708], [5.847, 0.903, 15.846], [6.334, 9.431, 13.3], [8.442, 2.9, 18.948], [6.575, 1.505, 17.393], [4.513, 9.205, 13.585], [0.581, 3.534, 15.956], [4.732, 7.42, 12.874], [8.113, 8.577, 21.042], [10.121, 4.885, 17.979], [0.082, 10.226, 19.357], [4.237, 5.799, 13.059], [5.203, 2.226, 14.866]]}, "structure_after_r2SCAN": {"cell_angstrom": [10.5, 10.5, 30.0], "elements": "O Si O O Si Si O O O O O Si O Si O Si O O Si O O O O Si Si O Si O Si O Si O O O Si Si O O Si O O O Si O Si O Si Si Si O O O Si Si O O O Si O O O O O O O Si O O O O O O O O O Hf Hf O O O O O O O O Hf O O O O O O O Hf O O O O O O Hf Hf O O O O Hf O Hf Hf O O O Hf Hf O O O O Hf O O O Hf O Hf O O O Hf Hf Hf O Hf O Hf O Hf Hf Hf Hf O O Hf O W O O O O O O O W O O O O W W W O W Ge O O O O Ge O O O O O", "tags": "100000110010011000101101101111001010101110010001001100001110001000001010212211122222122112221212211112211111122111121221112122222222221111221111111111111111111111111111111111", "positions_angstrom": [[8.401, 9.437, 9.477], [5.124, 1.172, 6.062], [5.323, 3.706, 8.4], [8.865, 1.651, 5.765], [7.66, 2.62, 6.284], [10.136, 1.412, 6.735], [7.77, 1.401, 12.18], [3.655, 0.211, 10.419], [8.237, 4.099, 6.031], [4.528, 6.225, 8.406], [8.985, 9.28, 15.047], [8.641, 9.618, 7.892], [7.549, 8.554, 5.04], [3.809, 9.996, 11.917], [3.238, 2.958, 12.009], [0.167, 6.698, 8.426], [8.772, 8.165, 7.19], [3.753, 8.69, 8.867], [2.792, 9.945, 9.268], [9.89, 0.076, 7.613], [9.864, 4.216, 10.006], [5.175, 0.597, 12.356], [0.75, 8.021, 7.63], [9.795, 7.194, 11.403], [0.9, 9.766, 11.641], [2.434, 0.303, 7.925], [7.392, 8.59, 10.427], [8.23, 7.448, 11.175], [2.359, 3.56, 10.801], [3.297, 4.351, 9.774], [5.025, 7.752, 8.45], [9.002, 6.321, 5.221], [6.152, 1.744, 10.098], [10.246, 2.674, 7.763], [9.3, 1.609, 11.69], [6.013, 2.256, 8.596], [10.303, 0.4, 12.059], [3.163, 4.462, 7.002], [10.351, 2.789, 9.371], [1.387, 4.594, 11.592], [6.923, 9.561, 11.632], [3.552, 1.296, 5.681], [1.809, 5.321, 6.7], [2.258, 10.083, 12.484], [9.44, 5.14, 6.25], [1.423, 5.681, 8.253], [2.34, 0.419, 6.316], [10.286, 4.411, 11.583], [8.935, 7.883, 5.581], [7.305, 10.165, 7.167], [1.368, 9.638, 10.07], [9.814, 3.039, 12.333], [4.047, 4.688, 8.394], [1.264, 8.144, 6.08], [5.156, 1.198, 7.7], [0.493, 4.634, 5.98], [6.217, 7.948, 9.538], [6.244, 1.744, 11.7], [9.367, 1.707, 10.069], [9.471, 5.82, 7.727], [0.996, 1.225, 5.91], [10.416, 8.448, 5.177], [9.768, 5.793, 12.23], [2.024, 6.709, 5.834], [6.22, 2.295, 5.572], [6.49, 9.203, 6.119], [7.465, 2.416, 7.888], [5.609, 8.139, 6.974], [10.438, 7.032, 9.943], [2.268, 9.375, 5.793], [1.382, 2.558, 9.936], [5.518, 10.246, 5.384], [3.761, 5.175, 24.68], [9.946, 7.028, 19.229], [6.246, 10.424, 22.913], [7.72, 3.424, 24.3], [8.644, 6.926, 20.659], [2.324, 8.735, 20.888], [4.865, 8.585, 20.885], [0.996, 3.421, 22.914], [3.763, 8.673, 24.677], [6.243, 3.425, 22.917], [8.968, 3.433, 22.712], [3.764, 1.674, 24.678], [2.127, 10.246, 18.9], [5.131, 5.175, 23.207], [3.721, 10.426, 22.72], [6.634, 10.46, 14.658], [7.079, 6.918, 19.273], [0.996, 6.921, 22.916], [1.321, 1.669, 24.728], [9.016, 1.676, 24.666], [4.867, 1.661, 21.052], [-0.118, 5.171, 23.199], [0.006, 8.469, 17.234], [6.575, 8.675, 24.728], [1.32, 5.169, 24.729], [-0.347, 1.632, 21.085], [8.356, 6.573, 15.745], [4.694, 6.611, 19.002], [0.913, 1.42, 18.762], [-0.115, 8.67, 23.197], [3.717, 6.926, 22.722], [4.909, 5.285, 21.081], [7.605, 1.809, 20.874], [2.44, 1.866, 20.21], [6.234, 1.672, 19.316], [0.194, 3.326, 19.268], [6.326, 8.892, 19.255], [-0.114, 1.67, 23.196], [6.576, 1.673, 24.727], [2.145, 2.158, 17.19], [5.608, 7.023, 16.152], [8.785, 10.513, 20.644], [3.596, 3.4, 20.671], [1.321, 8.672, 24.728], [7.426, 10.559, 19.13], [6.245, 6.924, 22.918], [0.998, 10.422, 22.911], [0.728, 5.403, 19.165], [9.938, 1.754, 17.265], [2.382, 4.993, 20.481], [9.014, 5.176, 24.673], [9.022, 3.306, 20.578], [9.016, 8.673, 24.668], [7.722, 6.922, 24.301], [3.716, 3.429, 22.722], [8.968, 6.925, 22.712], [6.574, 5.174, 24.73], [2.466, 3.42, 24.306], [7.722, 10.422, 24.298], [5.133, 1.673, 23.206], [8.971, 10.425, 22.712], [2.468, 10.42, 24.304], [-0.395, 8.691, 21.093], [4.393, 3.898, 13.311], [4.151, 10.502, 16.177], [3.381, 6.991, 20.577], [2.468, 6.92, 24.306], [5.134, 8.674, 23.206], [3.476, 10.43, 20.467], [6.373, 4.966, 17.617], [-0.463, 5.19, 21.02], [0.802, 8.702, 19.361], [4.946, 10.468, 19.106], [1.873, 3.679, 16.263], [4.116, 8.378, 11.4], [7.477, 4.954, 20.52], [5.913, 3.189, 12.306], [6.286, 7.67, 13.398], [1.982, 7.046, 19.092], [7.537, 8.737, 17.434], [5.957, 4.842, 14.6], [8.934, 8.272, 16.409], [0.168, 8.365, 12.103], [7.953, 3.671, 15.97], [5.127, 3.567, 19.277], [2.923, 4.052, 14.9], [9.125, 3.382, 17.222], [5.976, 5.35, 19.406], [6.678, 5.723, 15.914], [1.985, 4.93, 17.522], [5.451, 0.977, 15.693], [6.201, 9.487, 13.237], [8.008, 3.015, 18.715], [6.154, 1.645, 17.218], [4.38, 9.24, 13.559], [0.186, 3.696, 15.761], [4.597, 7.475, 12.827], [7.608, 8.746, 20.805], [9.668, 5.03, 17.748], [-0.394, 10.406, 19.142], [4.047, 5.868, 12.938], [4.803, 2.309, 14.725]]}, "run_times": ["melt and quench of 2 cells with the learned potential PET-MAD, 64 runs (174 atoms): 2,269 to 6,109 s each on 4 vCPUs (AMD EPYC, Intel Xeon).", "r²SCAN relaxation, 127 runs (174 atoms): 127 to 1,361 s each on 16 vCPUs (AMD EPYC, Intel Xeon).", "HSE06 single point, 4 runs (174 atoms): 421 to 807 s each on 16 vCPUs (AMD EPYC, Intel Xeon)."]}